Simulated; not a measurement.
{"series": "Knocking Si, kicked with any ligands of its own, off α-quartz SiO₂(0001) with 9.7 geminal silanols per nm², along the normal, after a modification (OH replaced by Cl)", "what_changes": "the coverage, and with it the site", "about": "These values are gathered from the members' own records, and the series may have further members that aren't given here. A pair of members is compared in the methods that have both. The methods disagree on it if two put it in opposite orders, each by more than any stated margin, and it's otherwise too close to tell if one is within that margin. Signs are counted likewise. A percentage is null where the mean size is within the margin. Agreement between methods doesn't show that they're right.", "quantities": [{"quantity": "the least kick that takes it off, in eV", "methods_and_checks": ["Molecular dynamics in r²SCAN in VASP, on few k-points, with each threshold found to within 3%. Where surfaces are compared, each has one site, chosen for its few bonds to the host, and beside a foreign atom if any is. It needn't be the easiest site. A group's atoms all get the same velocity, and the threshold for a recoil of just one of them could be quite different. A sample was searched again in other functionals. Three thresholds in r²SCAN were checked against electron-beam damage. A threshold's largest part is the energy to free an atom, which was checked by 24 elements' cohesive energies, without zero-point or spin–orbit terms. In r²SCAN those are a mean of 0.36 eV (6%) off, and the differences between elements 0.51 eV (25%), of which 94% have the right sign. The three thresholds meet the marks that were set beforehand, and those differences miss theirs, of 20%. Neither check has a surface of this sort, so it's unchecked."], "members": [{"member": "none: Si(OH)₂ from atom 84, with 2 bonds to O", "note": "SiO(OH)₂ leaves. Its own record lists doubts.", "r²SCAN": 16.6}, {"member": "1 in the cell, or 0.7 per nm²: SiCl(OH) from atom 116, with 2 bonds to O", "note": "SiO(OH) leaves. A weaker kick tears the group apart, so this doesn't show how strongly its leading atom is held. Its own record lists doubts.", "r²SCAN": 21.3}, {"member": "9 in the cell, or 6.3 per nm²: SiCl₂ from atom 113, with 2 bonds to O", "note": "SiO(ClH) leaves. A weaker kick tears the group apart, so this doesn't show how strongly its leading atom is held. Its own record lists doubts.", "r²SCAN": 27.2, "PBEsol": 24.4, "RPBE": 21.5}, {"member": "14 in the cell, or 9.7 per nm²: SiCl₃ from atom 113, with 1 bond to O", "note": "It probably has to squeeze past another atom.", "r²SCAN": 15.2}]}, {"quantity": "the frozen removal energy, in eV", "methods_and_checks": ["In VASP, on few k-points. The energy to take the kicked atoms far away with every atom frozen, theirs and the slab's, as single points on the r²SCAN structure. The slab and the free atoms are each neutral, and each the lowest that a few starting spins led to. The other methods start from r²SCAN's electronic states, and only rVV10 has long-range dispersion. Nothing relaxes, so it's more than a desorption energy. It can't be measured."], "members": [{"member": "none: Si(OH)₂ from atom 84, with 2 bonds to O", "note": "Its own record lists doubts.", "r²SCAN": 11.96, "r²SCAN+rVV10": 12.28, "PBEsol": 11.95, "RPBE": 10.3, "HSE06": 11.65}, {"member": "1 in the cell, or 0.7 per nm²: SiCl(OH) from atom 116, with 2 bonds to O", "note": "Its own record lists doubts.", "r²SCAN": 11.03, "r²SCAN+rVV10": 11.37, "PBEsol": 11.06, "RPBE": 9.44, "HSE06": 10.71}, {"member": "9 in the cell, or 6.3 per nm²: SiCl₂ from atom 113, with 2 bonds to O", "note": "Its own record lists doubts.", "r²SCAN": 10.25, "r²SCAN+rVV10": 10.65, "PBEsol": 10.18, "RPBE": 8.78, "HSE06": 9.93}, {"member": "14 in the cell, or 9.7 per nm²: SiCl₃ from atom 113, with 1 bond to O", "r²SCAN": 5.38, "r²SCAN+rVV10": 5.96, "PBEsol": 5.4, "RPBE": 3.89, "HSE06": 5.01}], "agreement": {"margin": 0.1, "all methods": {"on_each_member's_sign": {"agree": 4, "disagree": 0}, "on_each_pair's_order": {"agree": 6, "disagree": 0}}, "r²SCAN+rVV10 against r²SCAN": {"on_each_member's_sign": {"agree": 4, "disagree": 0}, "on_each_pair's_order": {"agree": 6, "disagree": 0}, "mean_difference": 0.41, "mean_absolute_difference_as_percent_of_the_mean_size": 4.2, "mean_absolute_difference_in_changes_between_members_as_percent_of_their_mean_size": 4.1}, "PBEsol against r²SCAN": {"on_each_member's_sign": {"agree": 4, "disagree": 0}, "on_each_pair's_order": {"agree": 6, "disagree": 0}, "mean_difference": -0.0075, "mean_absolute_difference_as_percent_of_the_mean_size": 0.3, "mean_absolute_difference_in_changes_between_members_as_percent_of_their_mean_size": 1.6}, "RPBE against r²SCAN": {"on_each_member's_sign": {"agree": 4, "disagree": 0}, "on_each_pair's_order": {"agree": 6, "disagree": 0}, "mean_difference": -1.55, "mean_absolute_difference_as_percent_of_the_mean_size": 16.1, "mean_absolute_difference_in_changes_between_members_as_percent_of_their_mean_size": 3.3}, "HSE06 against r²SCAN": {"on_each_member's_sign": {"agree": 4, "disagree": 0}, "on_each_pair's_order": {"agree": 6, "disagree": 0}, "mean_difference": -0.33, "mean_absolute_difference_as_percent_of_the_mean_size": 3.4, "mean_absolute_difference_in_changes_between_members_as_percent_of_their_mean_size": 0.9}}}]}